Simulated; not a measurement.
{"formula": "AlTi7N8", "space_group": "Fm-3m", "property": "core-level shift in X-ray photoemission", "of": {"line": "Ti 2p", "reference": "titanium, in space group 194"}, "method": {"name": "r²SCAN without spin–orbit coupling, with a core electron lifted to the Fermi level on one atom in a supercell of 64 atoms, and the valence electrons relaxed (ΔSCF). Our own script subtracts the reference crystal's result", "program": "VASP 6.6.1", "known_error": "In our tests on 43 lines of metals it missed the measured shifts by 0.3 eV on average, and Pd's and Pt's in intermetallics were about 0.6 too high."}, "notes": ["The sites of Ti are numbered as the structure lists them, and a value without a site is the mean over its atoms.", "A positive shift is a higher binding energy than the reference's. The initial-state part is from the level's depth in the ground state, and the screening part is positive where the hole is screened less well than in the reference. Satellites, vibrations and surfaces are left out.", "The level's depth is from the crystal's own cell, and the screening part from two runs of the supercell with the same settings, with the hole and without. There the hole's atom is a species of its own, and the others may have softer PAW files.", "The reference was calculated at its measured structure."], "structure": {"cell": {"a": 8.427}, "sites": [["Al", "4a", 0, 0, 0], ["Ti", "4b", 0.5, 0.5, 0.5], ["Ti", "24d", 0, 0.25, 0.25], ["N", "8c", 0.25, 0.25, 0.25], ["N", "24e", 0.2422, 0, 0]], "relaxed_in": "r²SCAN", "starting_structure": "an ordered model of a disordered alloy, made by putting other elements into a structure from the Materials Project or the Crystallography Open Database and relaxing it with the learned potential PET-OMat"}, "values": {"binding_energy_from_the_fermi_level_eV": 454.71, "binding_energy_shift_eV": 0.91, "initial_state_part_eV": 1.02, "screening_part_eV": -0.11, "binding_energy_from_the_fermi_level_by_site_eV": {"Ti1": 454.49, "Ti2": 454.75}, "binding_energy_shift_by_site_eV": {"Ti1": 0.69, "Ti2": 0.95}, "initial_state_part_by_site_eV": {"Ti1": 0.89, "Ti2": 1.04}, "screening_part_by_site_eV": {"Ti1": -0.2, "Ti2": -0.1}, "counted_from": "the Fermi level", "reference_counted_from": "the Fermi level"}, "ground_state": {"method": "r²SCAN", "program": "our DFT code", "energy_above_hull_meV_per_atom": 72, "magnetic_order": "none"}, "run_times": {"this_property": ["VASP, r²SCAN ground state with its core levels, 2 runs: 37 s (2 atoms, 6,776 k-points) and 2.7 min (16 atoms, 9×9×9 k-mesh) on 16 vCPUs (AMD EPYC).", "VASP, r²SCAN ΔSCF core-level binding energy from a ground state and a core-hole run, 3 runs: from 8.1 min to 11 min (both of those: 64 atoms, 54 k-points) on 16 vCPUs (AMD EPYC), summing to 27 min.", "Together these used 8.1 vCPU-hours.", "Its runs, timed or not, include those on its reference."]}}